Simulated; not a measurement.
{"reaction": "SiH2(NEt2)2 → SiH2(NHEt)(NEt2) + C2H4", "what": "Loss of an alkene from NEt2 in bis(diethylamino)silane (BDEAS), in the gas", "ligands": {"NEt2": "diethylamido", "NHEt": "ethylamido"}, "about": "Each species is calculated as one uncharged molecule in vacuum, in its lowest form found, whatever its form in a real solid, liquid or vapour. Molecules are chosen to fill series, and some have never been made.", "method": {"program": "The DFT code, in Gaussian basis sets, with all electrons and scalar relativity (X2C).", "structures": "Shapes, conformers and spins were searched with the learned potential OrbMol-v2. The lowest few of each spin were then relaxed in PBE0-D3(BJ), which also gave the harmonic vibrations. That used x2c-TZVPPall on C and H, and the energies' basis on other atoms.", "energies": "Single points on those structures, each with a search for lower electronic states, in x2c-TZVPPall (quadruple zeta from K on) with added diffuse functions, and with no counterpoise correction. Open shells are unrestricted, and so is a singlet where that lowers it. Each species has the spin that is lowest in ωB97M-V, which is the main method. ωB97M(2) is a double hybrid.", "CCSD(T)": "On restricted Hartree–Fock orbitals, in x2c-TZVPPall, plus MP2's change on going to x2c-QZVPPall with added diffuse functions. Hf to Hg instead have cc-pwCVTZ-PP and cc-pwCVQZ-PP, with core potentials. The valence is correlated, with any shells just under it, and the rest is frozen. It isn't extrapolated to a complete basis.", "thermal_terms": "An ideal gas at 1 bar, of rigid rotors with PBE0-D3(BJ)'s unscaled harmonic vibrations. The entropy of modes under about 100 cm⁻¹ is damped by Grimme's formula. Only one conformer counts, so entropies and free energies of floppy molecules are rough. All the methods share these terms, and the spin–orbit shift.", "charges_and_bond_orders": "Intrinsic charges and spin populations come from the DFT code's own form of intrinsic atomic orbitals, and bond orders are Wiberg–Mayer indices in similar orbitals.", "spin_orbit_coupling": "Only degenerate radicals' first-order lowering is counted, from their PBE0 orbitals, or for a free atom from the DFT code's built-in PBE atom."}, "check_against_measurements": "This kind of step is unchecked, as the check had no such case. On 16 measured enthalpies of reductive elimination (of H2, CH4, SiH4 or a halogen, mostly from groups 13 and 14), ωB97M-V is off by a mean of 11 kJ/mol (3.7%), and passes the marks that were set beforehand.", "check_of_the_search": "Of 139 random reactions that were searched again, with 2.5 times the effort and other random starts, 0 of 263 species and 2 of 32 saddles came out over 4 kJ/mol lower. The largest fall in a barrier was 41 kJ/mol (13%). The reaction enthalpies moved by a mean of 0.1 kJ/mol (0.04%). That leaves out 1 whose repeat hadn't ended.", "products_less_reactants": {"enthalpy_at_298_K_kJ_per_mol": {"ωB97M-V": 74.3, "PBE0-D3(BJ)": 87.0, "r²SCAN-D4": 77.2, "ωB97M(2)": 75.9, "CCSD(T)": 70.6}, "agreement": "The 5 values agree on its sign. They span 16 kJ/mol, or 22% of ωB97M-V's.", "its_parts_kJ_per_mol": {"ωB97M-V electronic energy": 84.8, "spin–orbit shift": 0.0, "PBE0-D3(BJ) zero-point energy": -13.6, "heating to 298 K": 3.1}, "PBE0-D3(BJ)_entropy_at_298_K_J_per_mol_K": 167, "ωB97M-V_Gibbs_energy_at_1_bar_kJ_per_mol": {"298 K": 25, "500 K": -11, "700 K": -46}, "D3(BJ)_dispersion's_part_of_PBE0's_value_kJ_per_mol": 14.7}, "barrier": {"path": "One step, in the reactant's spin, in which a hydrogen moves from the alkyl group's second carbon to the ligand's donor atom, whose bond to that group breaks. No other mechanism was searched, and one may be faster.", "search": "It's the lowest found in 48 tries with the learned potential OrbMol-v2, refined in PBE0-D3(BJ). Only the potential's own saddle, which lies close by, was followed downhill to both sides.", "check_against_measurements": "This kind of step is unchecked, as the check had no such case. A check on 9 measured activation energies (of β-hydride elimination from alkyls of B, Al and Ga, and of the decay of SiH4, Si2H6 and GeH4) missed its marks, as only 5 gave a saddle in PBE0. With ωB97M-V added for such saddles, 9 of the same cases give one, and ωB97M-V is off by a mean of 10 kJ/mol (6.3%), and most on Si2H6, whose saddle lies under its products. Its changes between like molecules are 83% off, and too few are clear for a verdict.", "from_the_separate_reactants_to_the_saddle_without_tunnelling": {"enthalpy_at_298_K_kJ_per_mol": {"ωB97M-V": 283.8, "PBE0-D3(BJ)": 281.0, "r²SCAN-D4": 275.2, "ωB97M(2)": 285.8, "CCSD(T)": 284.7}, "agreement": "The 5 values agree on its sign. They span 11 kJ/mol, or 4% of ωB97M-V's.", "its_parts_kJ_per_mol": {"ωB97M-V electronic energy": 299.2, "spin–orbit shift": 0.0, "PBE0-D3(BJ) zero-point energy": -14.0, "heating to 298 K": -1.4}, "PBE0-D3(BJ)_entropy_at_298_K_J_per_mol_K": -14, "ωB97M-V_Gibbs_energy_at_1_bar_kJ_per_mol": {"298 K": 288, "500 K": 289, "700 K": 290}, "D3(BJ)_dispersion's_part_of_PBE0's_value_kJ_per_mol": -4.1}, "saddle_in_PBE0-D3(BJ)": {"imaginary_wavenumber_cm⁻¹": 738, "breaking": [{"bond": "C–H", "length_Å": 1.774, "order": 0.25}, {"bond": "N–C", "length_Å": 1.576, "order": 0.82}], "forming": [{"bond": "N–H", "length_Å": 1.12, "order": 0.6}], "moving_hydrogen's_intrinsic_charge_e": 0.29, "centre's_intrinsic_charge_e": 1.02, "atoms_Å": "Si 0.000 0.000 0.000; H 0.389 0.547 -1.320; H 0.212 0.973 1.103; C -2.805 -2.392 -0.143; C -2.336 -1.292 -1.018; N -1.787 -0.249 0.027; C -2.642 0.936 0.210; C -2.560 1.931 -0.928; H -2.199 -3.297 -0.187; H -2.099 -1.037 0.758; H -3.863 -2.628 -0.239; H -1.505 -1.502 -1.702; H -3.112 -0.772 -1.581; H -3.664 0.561 0.332; H -2.360 1.414 1.150; H -2.808 1.467 -1.883; H -1.561 2.363 -1.015; H -3.263 2.749 -0.758; C 0.815 -3.533 -1.118; C 1.474 -2.202 -0.799; N 0.830 -1.448 0.264; C 0.700 -2.101 1.559; C 2.026 -2.526 2.159; H -0.234 -3.405 -1.392; H 0.852 -4.215 -0.268; H 1.334 -4.015 -1.949; H 2.526 -2.370 -0.543; H 1.480 -1.574 -1.693; H 0.212 -1.396 2.240; H 0.018 -2.955 1.489; H 2.517 -3.292 1.556; H 2.706 -1.676 2.248; H 1.868 -2.946 3.154"}}, "rates": {"method": "Transition-state theory for this one path, with no tunnelling or recrossing. It's capped where the step or its reverse would outrun the collisions of hard spheres 5 Å across. It's the forward rate alone, in the high-pressure limit, so a small molecule at a reactor's pressure can be far slower, and a surface far faster. The rates aren't checked against measurements, and an error of 10 kJ/mol changes one 8-fold at 300 °C. The methods share their entropies, whose error can be tenfold too, and isn't in the spread.", "200 °C": {"log10_of_the_rate_per_s": {"ωB97M-V": -18.9, "PBE0-D3(BJ)": -18.6, "r²SCAN-D4": -18.0, "ωB97M(2)": -19.1, "CCSD(T)": -19.0}, "spread_across_methods_in_powers_of_ten": 1.2, "in_ωB97M-V": {"set_by": "the saddle", "ΔH_kJ_per_mol": 284, "log10_of_the_prefactor_of_exp(−ΔH/RT)_per_s": 12.4}}, "300 °C": {"log10_of_the_rate_per_s": {"ωB97M-V": -13.3, "PBE0-D3(BJ)": -13.0, "r²SCAN-D4": -12.5, "ωB97M(2)": -13.5, "CCSD(T)": -13.4}, "spread_across_methods_in_powers_of_ten": 1.0, "in_ωB97M-V": {"set_by": "the saddle", "ΔH_kJ_per_mol": 284, "log10_of_the_prefactor_of_exp(−ΔH/RT)_per_s": 12.6}}, "400 °C": {"log10_of_the_rate_per_s": {"ωB97M-V": -9.3, "PBE0-D3(BJ)": -9.1, "r²SCAN-D4": -8.7, "ωB97M(2)": -9.5, "CCSD(T)": -9.4}, "spread_across_methods_in_powers_of_ten": 0.8, "in_ωB97M-V": {"set_by": "the saddle", "ΔH_kJ_per_mol": 284, "log10_of_the_prefactor_of_exp(−ΔH/RT)_per_s": 12.7}}}, "species": [{"species": "SiH2(NEt2)2", "name": "bis(diethylamino)silane (BDEAS)", "formula": "C8H22N2Si", "spin": "singlet", "starts_relaxed": {"by the learned potential": 52, "by DFT, until clearly higher": 2}, "in_PBE0-D3(BJ)": {"bonds_to_the_centre": [{"ligand": "H", "count": 2, "distances_Å": {"Si–H": 1.49}, "bond_order": 0.89, "relaxed_force_constant_N_per_m": 271, "ligand's_intrinsic_charge_e": -0.17}, {"ligand": "NEt2", "count": 2, "distances_Å": {"Si–N": 1.713}, "bond_order": 0.87, "relaxed_force_constant_N_per_m": 434, "ligand's_intrinsic_charge_e": -0.34}], "angles_degrees": {"H–Si–H": [111], "H–Si–N": [103, 113], "N–Si–N": [114]}, "centre's_charge_e": {"intrinsic": 1.03, "Bader": 2.95}, "dipole_moment_D": 1.05, "highest_filled_level_eV": -6.03, "orbital_gap_eV": 5.82, "zero_point_energy_kJ_per_mol": 778.3, "entropy_at_298_K_J_per_mol_K": 522, "strongest_harmonic_infrared_bands_[cm⁻¹,km/mol]": [[910, 231], [1062, 138], [1230, 157], [2179, 277], [3122, 179]], "atoms_Å": "Si 0.000 0.000 0.000; H 0.528 0.168 -1.383; H 0.442 1.119 0.882; C -3.096 -1.973 0.169; C -2.506 -0.857 -0.678; N -1.709 0.091 0.076; C -2.436 1.086 0.834; C -3.022 2.205 -0.013; H -2.301 -2.560 0.630; H -3.730 -1.576 0.965; H -3.709 -2.641 -0.441; H -1.877 -1.298 -1.458; H -3.308 -0.331 -1.210; H -3.237 0.604 1.408; H -1.754 1.517 1.572; H -3.709 1.821 -0.769; H -2.229 2.751 -0.527; H -3.578 2.910 0.610; C 0.701 -3.621 -0.845; C 1.429 -2.373 -0.369; N 0.629 -1.520 0.482; C 0.399 -1.985 1.835; C 1.604 -1.835 2.751; H -0.181 -3.351 -1.429; H 0.372 -4.241 -0.009; H 1.353 -4.233 -1.472; H 2.353 -2.665 0.146; H 1.744 -1.790 -1.237; H -0.444 -1.424 2.251; H 0.073 -3.033 1.825; H 2.460 -2.403 2.383; H 1.902 -0.787 2.821; H 1.374 -2.196 3.756"}}, {"species": "SiH2(NHEt)(NEt2)", "name": "(diethylamino)(ethylamino)silane", "formula": "C6H18N2Si", "spin": "singlet", "starts_relaxed": {"by the learned potential": 52, "by DFT, until clearly higher": 3}, "in_PBE0-D3(BJ)": {"bonds_to_the_centre": [{"ligand": "H", "count": 2, "distances_Å": {"Si–H": 1.492}, "bond_order": 0.88, "relaxed_force_constant_N_per_m": 269, "ligand's_intrinsic_charge_e": -0.18}, {"ligand": "NHEt", "count": 1, "distances_Å": {"Si–N": 1.709}, "bond_order": 0.89, "relaxed_force_constant_N_per_m": 435, "ligand's_intrinsic_charge_e": -0.35}, {"ligand": "NEt2", "count": 1, "distances_Å": {"Si–N": 1.714}, "bond_order": 0.87, "relaxed_force_constant_N_per_m": 428, "ligand's_intrinsic_charge_e": -0.34}], "angles_degrees": {"H–Si–H": [109], "H–Si–N": [103, 116], "N–Si–N": [111]}, "centre's_charge_e": {"intrinsic": 1.05, "Bader": 2.95}, "dipole_moment_D": 0.99, "highest_filled_level_eV": -6.23, "orbital_gap_eV": 6.06, "zero_point_energy_kJ_per_mol": 630.5, "entropy_at_298_K_J_per_mol_K": 470, "strongest_harmonic_infrared_bands_[cm⁻¹,km/mol]": [[912, 195], [963, 220], [2163, 182], [2176, 150], [3127, 136]], "atoms_Å": "Si 0.000 0.000 0.000; H 1.484 0.122 -0.092; H -0.614 1.336 -0.261; C -1.533 -2.229 2.922; C -0.304 -1.600 2.292; N -0.617 -0.403 1.542; H -2.265 -2.494 2.158; H -2.011 -1.534 3.617; H -1.270 -3.130 3.480; H 0.443 -1.400 3.071; H 0.157 -2.313 1.602; H -1.070 0.318 2.080; C 0.390 -0.986 -3.505; C 0.576 -1.653 -2.150; N -0.368 -1.229 -1.137; C -1.738 -1.680 -1.297; C -1.924 -3.170 -1.057; H 0.503 0.097 -3.420; H -0.597 -1.188 -3.924; H 1.132 -1.352 -4.218; H 0.524 -2.741 -2.270; H 1.582 -1.438 -1.781; H -2.358 -1.131 -0.583; H -2.118 -1.420 -2.293; H -1.359 -3.771 -1.773; H -1.592 -3.442 -0.054; H -2.976 -3.444 -1.158"}}, {"species": "C2H4", "name": "ethylene", "formula": "C2H4", "smiles": "C=C", "spin": "singlet"}], "run_times": ["search over shapes, conformers and spins, with the learned potential OrbMol-v2, 3 runs (6 to 33 atoms): 14 to 227 s each on 4 vCPUs (AMD EPYC).", "PBE0-D3(BJ) relaxations and vibrations, in the DFT code (33 atoms): 89 s on 16 vCPUs (AMD EPYC).", "single points in four functionals, with PBE0's charges and bond orders, in the DFT code, 2 runs (33 atoms): 86 to 88 s each on 16 vCPUs (AMD EPYC).", "PBE0-D3(BJ) relaxations and vibrations, in the DFT code (27 atoms): 116 s on 8 vCPUs (AMD EPYC).", "single points in four functionals, with PBE0's charges and bond orders, in the DFT code (27 atoms): 108 s on 8 vCPUs (AMD EPYC).", "PBE0-D3(BJ) relaxations and vibrations, in the DFT code (6 atoms): 10 s on 4 vCPUs (AMD EPYC).", "single points in four functionals, with PBE0's charges and bond orders, in the DFT code (6 atoms): 17 s on 4 vCPUs (AMD EPYC).", "CCSD(T) in a triple-zeta basis, and MP2 in a quadruple-zeta one, in the DFT code, 2 runs (33 atoms): 50 to 51 s each on one H200.", "CCSD(T) in a triple-zeta basis, and MP2 in a quadruple-zeta one, in the DFT code (27 atoms): 384 s on 32 vCPUs (AMD EPYC).", "CCSD(T) in a triple-zeta basis, and MP2 in a quadruple-zeta one, in the DFT code (6 atoms): 5 s on 4 vCPUs (AMD EPYC).", "search for the saddle point, with the learned potential OrbMol-v2 (33 atoms): 963 s on 4 vCPUs (AMD EPYC).", "PBE0-D3(BJ) saddle search and vibrations, in the DFT code (33 atoms): 78 s on 16 vCPUs (AMD EPYC)."]}